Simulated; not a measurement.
{"formula": "LiMgGe", "space_group": "Pmmn", "property": "relaxed structure and formation energy", "method": {"name": "r²SCAN", "program": "dft", "known_error": "On alloys and other crystals with few anions or none in our tests, it missed measured formation enthalpies by 0.05 eV per atom and volumes by 1.5% on average. Its competing phases and elements may have used any of our builds. Put on one zero, their energies agreed within 0.13 meV per atom in nine of ten, but about one magnetic run in fifty ended in another state."}, "notes": ["A learned potential took the relaxation's first steps, and DFT finished it. No distortion of lower symmetry was looked for, except any that an order of spins or orbitals brings, so the crystal may be unstable against one.", "The hull is built from a list of measured and predicted phases of these elements, in the same method. Most of those were relaxed by a learned potential and then loosely by DFT, which in a few left the potential's cell as it was.", "The states at the Fermi level are averaged over about 0.1 eV.", "The formation energy is relative to bcc Li, hcp Mg and diamond Ge."], "caution": "Some of these results are doubtful; see the notes after them.", "values": {"formation_energy_eV_per_atom": -0.335, "energy_above_hull_meV_per_atom": 29, "cohesive_energy_eV_per_atom": 2.72, "band_gap_eV": 0.0, "states_at_fermi_level_per_eV_per_atom": 0.14, "unenhanced_sommerfeld_coefficient_mJ_per_K2_per_mol_of_atoms": 0.33, "density_g_per_cm3": 3.31, "volume_Å3_per_atom": 17.37, "magnetic_order": "none", "dimensions_of_bonding": 3, "is_polar": false, "nearest_neighbours_Å": {"Li–Ge": 2.67, "Mg–Ge": 2.77}, "neighbours": {"Li": "4 Ge (2 at 2.67 and 2 at 2.72 Å), 6 Li (4 at 2.72 and 2 at 3.24 Å) and 2 Mg at 3.07 Å", "Mg": "5 Ge (1 at 2.77 and 4 at 2.84 Å), 2 Li at 3.07 Å and 6 Mg (2 at 3.24 and 4 at 3.25 Å)", "Ge": "4 Li (2 at 2.67 and 2 at 2.72 Å) and 5 Mg (1 at 2.77 and 4 at 2.84 Å)"}, "shortest_distances_of_other_pairs_Å": {"Ge–Ge": 3.24}, "lowest_mixture_of_other_formulas": [{"formula": "Mg2Ge", "space_group": "Fm-3m", "share_of_atoms": 0.5, "formation_energy_eV_per_atom": -0.351, "structure_is_from": "the Materials Project"}, {"formula": "Li9Ge4", "space_group": "C2/m", "share_of_atoms": 0.433, "formation_energy_eV_per_atom": -0.388, "structure_is_by_analogy": true}, {"formula": "LiGe", "space_group": "I4_1/a", "share_of_atoms": 0.067, "formation_energy_eV_per_atom": -0.302, "structure_is_from": "the Materials Project"}], "energy_above_that_mixture_meV_per_atom": 29}, "structure": {"origin_choice": 2, "cell": {"a": 3.239, "b": 4.288, "c": 7.502}, "sites": [["Li", "2a", 0.25, 0.25, 0.0298], ["Mg", "2b", 0.25, 0.75, 0.6223], ["Ge", "2b", 0.25, 0.75, 0.2534]], "relaxed_in": "r²SCAN", "before_relaxation": {"source": "a calculated one from the Alexandria database", "space_group": "Pmmn", "origin_choice": 2, "cell": {"a": 3.357, "b": 4.23, "c": 7.543}, "sites": [["Li", "2a", 0.25, 0.25, 0.0261], ["Mg", "2b", 0.25, 0.75, 0.6231], ["Ge", "2b", 0.25, 0.75, 0.2531]]}}, "notes_on_the_results": {"notes": ["Learned potentials relaxed some other structures of this formula and put them higher, and DFT didn't calculate them, so one may still be lower. The nearest is in space group P-6m2, and is estimated to lie about 35 meV per atom higher.", "The relaxed crystal is itself among the listed phases, one from Alexandria.", "No moments survive from a start with parallel spins."]}, "run_times": {"relaxation_and_ground_state": ["The learned potential PET-MAD, first guess at the structure, which DFT may not use (6 atoms): 10 s on 4 vCPUs (AMD EPYC).", "r²SCAN single point, 4 runs (6 atoms): from 6 s (288 k-points, light settings) to 14 s (288 k-points, spin-polarised, light settings) on 4 vCPUs, summing to 34 s.", "r²SCAN relaxation, 2 runs (6 atoms): 12 s (360 k-points, 5 steps) and 16 s (880 k-points, 4 steps) on 4 vCPUs (Intel Xeon 6975P-C).", "r²SCAN single point with band energies (6 atoms, 432 k-points, bands at 366 k-points): 21 s on 4 vCPUs (Intel Xeon).", "Together these used 6.2 vCPU-minutes."]}}